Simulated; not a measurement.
{"formula": "CsAsSe2", "space_group": "Pbca", "property": "point defect", "of": {"defect": "Ba on Cs's site"}, "method": {"name": "HSE06 supercell at one k-point, with the atoms held where r²SCAN+rVV10 left them after a search in PBEsol, and corrected for its size", "program": "VASP 6.6.1, with our DFT code for the band gap and the permittivities, and pydefect 0.10.1 for the correction"}, "notes": ["Charges from +1 to −1 were calculated, in a supercell of 64 atoms whose images lie 11.8 Å apart. There, at one mean-value k-point, away from Γ, VASP relaxed twelve defect structures with PBEsol, and then, with r²SCAN+rVV10, the best at each charge that the defect held. A relaxation stops, often at its first step in the second functional, once it is predicted to gain under 4 meV more in the first or 8 meV in the second, and that gain is counted. One that runs out of steps may have up to 50 meV left. The size correction (after Kumagai and Oba) uses a static permittivity of 6.9 to 9.1 by axis.", "Only the nearest neighbours are listed, so longer bonds may be left out.", "The remaining notes are on the crystal's structure and ground state.", "A real form can lie above another if it is made at high pressure or temperature. DFT can also misrank two forms, as r²SCAN puts rutile above anatase, and hcp Co above bcc.", "The gap in r²SCAN+rVV10 is typically 20 to 30% too narrow, by our tests."], "caution": "Some of these results are doubtful; see the notes after them.", "structure": {"cell": {"a": 6.806, "b": 9.651, "c": 16.533}, "sites": [["Cs", "8c", 0.1352, 0.1953, 0.0767], ["As", "8c", 0.2379, 0.0294, 0.2847], ["Se", "8c", 0.0155, 0.6323, 0.7153], ["Se", "8c", 0.1353, 0.029, 0.4184]], "relaxed_in": "r²SCAN+rVV10", "starting_structure": "a measured one from the Crystallography Open Database"}, "values": {"host_band_gap_eV": 2.0, "stable_charges": [1, 0, -1], "transition_levels": [{"charges": "+1/0", "above_valence_band_eV": 1.48, "below_conduction_band_eV": 0.53}, {"charges": "0/-1", "above_valence_band_eV": 1.68, "below_conduction_band_eV": 0.32}]}, "ground_state": {"method": "r²SCAN+rVV10", "program": "our DFT code", "energy_above_hull_meV_per_atom": 7, "magnetic_order": "none"}, "notes_on_the_results": {"notes": ["VASP then ran HSE06 on four of the defect's structures and on the perfect cell, with the atoms held. Those are the states that were stable in r²SCAN or might become so, and the hybrid hasn't tested any other charge. The valence-band top is the perfect cell's highest level, moved by r²SCAN's step from its k-point to the true top, and the gap of 2.0 eV is HSE06's by our DFT code.", "As the Fermi level rises through the gap, the defect's charge goes from +1 to 0, then −1. (+1/0) lies 1.48 eV above the valence-band top and 0.53 eV below the conduction-band bottom. (0/−1) lies 1.68 eV above the valence-band top and 0.32 eV below the conduction-band bottom.", "Counting from the valence-band top, the study from r²SCAN+rVV10's energies, in the same gap, has (+1/0) at 1.23 eV; (0/−1) unsettled at 1.68 eV. That study's energy at a charge of 0 isn't plain r²SCAN's, whose self-interaction tends to spread a carrier. The trapped electron's energy is taken from its orbital, as calculated in the same structure without that carrier. Not all of that study's levels are settled.", "At a charge of +1, it has 8 Se at 3.48 to 3.80 Å, 2 As at 3.91 Å and 2 Cs at 4.47 to 4.56 Å, where Cs had 8 Se at 3.70 to 3.99 Å, 2 As at 3.86 to 3.89 Å and 2 Cs at 4.37 Å. At a charge of 0, with one unpaired electron and 53% of the atoms' spin on one As, it has 8 Se at 3.39 to 3.71 Å and 2 As at 3.54 to 3.74 Å, where Cs had 8 Se at 3.70 to 3.99 Å, 2 As at 3.86 to 3.89 Å and 2 Cs at 4.37 Å (of which 2 Cs are now 4.62 Å away), and lies 0.3 Å off the site. At a charge of −1, it has 8 Se at 3.31 to 3.64 Å, 2 As at 3.79 to 4.00 Å and 1 Cs at 4.30 Å, where Cs had 8 Se at 3.70 to 3.99 Å, 2 As at 3.86 to 3.89 Å and 2 Cs at 4.37 Å (of which 1 Cs is now 4.58 Å away), and 2 Se atoms have moved 0.8 to 1.0 Å off their sites.", "With self-interaction taken out, the study in r²SCAN traps an electron 0.77 eV from the conduction-band bottom, at a charge of 0. Methods can differ by half an eV or more on such a carrier, even on one structure.", "The charge 0 is stable by only 0.10 eV, which is within this method's error, so it may not be stable at all. In the study in r²SCAN, the last electron at a charge of −1 is bound hardly more deeply, if at all, than one that traps itself in the perfect crystal, which gains 0.20 eV with its self-interaction avoided. So it may belong or pass to the host, and that charge may not be stable.", "The remaining notes are on the crystal's structure and ground state.", "The crystal lies 7 meV per atom above another structure of this formula, a measured one (COD 2208447) in space group P2_1/c."], "on_the_method": {"known_error": "Twenty donors' levels were 0.13 eV from measured ones on average, but the eight deeper than 0.1 eV were 0.3 off and the worst 1.2."}}, "run_times": {"this_property": ["Our DFT code, r²SCAN single point (32 atoms, 12 k-points): 24 s on 4 vCPUs (AMD EPYC).", "Our DFT code, r²SCAN single point (32 atoms, 40 k-points): 21 s on 16 vCPUs (AMD EPYC).", "Our DFT code, r²SCAN single point with band energies, 3 runs (32 atoms): from 23 s (12 k-points, bands at 18 k-points) to 31 s (12 k-points, bands at 39 k-points) on 16 vCPUs, summing to 80 s.", "Our DFT code, HSE06 single point with band energies (32 atoms, 6 k-points, bands at 2 k-points): 4.2 min on 32 vCPUs (Intel Xeon).", "Our DFT code, r²SCAN DFPT Γ-point phonons, permittivity and Born charges with their ground state (32 atoms, 18 k-points, further k-points of its own for the field's response): 8.1 min on 16 vCPUs (Intel Xeon).", "pydefect, finite-size charge corrections, 21 runs: 2 to 4 s each on 4 vCPUs (AMD EPYC), summing to 53 s.", "Its runs, timed or not, include those on the perfect crystal, and the semilocal search for the defect's structures."]}}